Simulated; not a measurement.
{"formula": "Ti2NiIr2CuGa2", "space_group": "P-4m2", "property": "relaxed structure and formation energy", "method": {"name": "r²SCAN", "program": "dft", "known_error": "On magnetic metals in our tests, it missed measured formation enthalpies by 0.08 eV per atom and volumes by 2% on average. Its competing phases and elements may have used any of our builds. Put on one zero, their energies agreed within 0.13 meV per atom in nine of ten, but about one magnetic run in fifty ended in another state."}, "notes": ["A learned potential took the relaxation's first steps, and DFT finished it. No distortion of lower symmetry was looked for, except any that an order of spins or orbitals brings, so the crystal may be unstable against one.", "The values with spin–orbit coupling rest on a further run, with no atom moved and the spins started along c. All the others leave it out.", "The hull is built from a list of measured and predicted phases of these elements, in the same method. Most of those were relaxed by a learned potential and then loosely by DFT, which in a few left the potential's cell as it was.", "In our tests the cohesive energies of 22 transition metals missed by 0.4 eV per atom on average, and a compound carries its elements' errors in proportion.", "The states at the Fermi level are averaged over about 0.1 eV.", "A label such as Ir1 counts that element's sites, in the structure's order.", "Our list of phases has no other structure of this formula, so none was compared."], "caution": "Some of these results are doubtful; see the notes after them.", "structure": {"cell": {"a": 4.261, "c": 6.07}, "sites": [["Ti", "2g", 0, 0.5, 0.2475], ["Ni", "1a", 0, 0, 0], ["Ir", "1b", 0.5, 0.5, 0], ["Ir", "1d", 0, 0, 0.5], ["Cu", "1c", 0.5, 0.5, 0.5], ["Ga", "2g", 0, 0.5, 0.7504]], "relaxed_in": "r²SCAN", "before_relaxation": {"source": "a calculated one from the Open Quantum Materials Database", "space_group": "P-4m2", "cell": {"a": 4.297, "c": 6.077}, "sites": [["Ti", "2g", 0, 0.5, 0.2469], ["Ni", "1a", 0, 0, 0], ["Ir", "1b", 0.5, 0.5, 0], ["Ir", "1d", 0, 0, 0.5], ["Cu", "1c", 0.5, 0.5, 0.5], ["Ga", "2g", 0, 0.5, 0.7509]]}}, "values": {"formation_energy_eV_per_atom": -0.628, "energy_above_hull_meV_per_atom": 58, "cohesive_energy_eV_per_atom": 5.36, "band_gap_eV": 0.0, "states_at_fermi_level_per_eV_per_atom": 0.43, "unenhanced_sommerfeld_coefficient_mJ_per_K2_per_mol_of_atoms": 1.02, "density_g_per_cm3": 11.18, "volume_Å3_per_atom": 13.78, "magnetic_order": "antiferromagnetic", "kind_of_order_is_decided_in_this_method": true, "net_moment_μB_per_formula_unit": 0.0, "formation_energy_with_spin_orbit_eV_per_atom": -0.62, "band_gap_with_spin_orbit_eV": 0.0, "states_at_fermi_level_with_spin_orbit_per_eV_per_atom": 0.44, "dimensions_of_bonding": 3, "is_polar": false, "nearest_neighbours_Å": {"Ir–Ga": 2.61, "Ni–Ga": 2.61, "Ti–Ir": 2.61, "Ti–Ni": 2.61, "Cu–Ga": 2.62}, "neighbours": {"Ti": "2 Ni at 2.61 Å, 4 Ir (2 at 2.61 and 2 at 2.62 Å), 2 Cu at 2.62 Å and 6 Ga (4 at 3.01, 1 at 3.02 and 1 at 3.05 Å)", "Ni": "4 Ti at 2.61 Å, 4 Ga at 2.61 Å and 6 Ir (4 at 3.01 and 2 at 3.04 Å)", "Ir1": "4 Ti at 2.61 Å, 4 Ga at 2.61 Å, 4 Ni at 3.01 Å and 2 Cu at 3.04 Å", "Ir2": "4 Ga at 2.62 Å, 4 Ti at 2.62 Å, 4 Cu at 3.01 Å and 2 Ni at 3.04 Å", "Cu": "4 Ga at 2.62 Å, 4 Ti at 2.62 Å and 6 Ir (4 at 3.01 and 2 at 3.04 Å)", "Ga": "2 Ni at 2.61 Å, 4 Ir (2 at 2.61 and 2 at 2.62 Å), 2 Cu at 2.62 Å and 6 Ti (4 at 3.01, 1 at 3.02 and 1 at 3.05 Å)"}, "lowest_mixture_of_other_formulas": [{"formula": "Ti3NiIr2Ga3", "space_group": "P-62m", "share_of_atoms": 0.375, "formation_energy_eV_per_atom": -0.806, "structure_is_from": "OQMD"}, {"formula": "Ir2TiGa", "space_group": "I4/mmm", "share_of_atoms": 0.333, "formation_energy_eV_per_atom": -0.874, "structure_is_from": "OQMD"}, {"formula": "Ni2TiGa", "space_group": "Fm-3m", "share_of_atoms": 0.167, "formation_energy_eV_per_atom": -0.555, "structure_is_from": "the Materials Project"}, {"formula": "Cu", "share_of_atoms": 0.125}], "energy_above_that_mixture_meV_per_atom": 58}, "notes_on_the_results": {"notes": ["The formation energy is relative to ω-Ti (lower in r²SCAN than its usual form), ferromagnetic fcc Ni, fcc Ir, fcc Cu and α-Ga.", "Only some starts reach its moments, and DFT often gives such a metal moments that the real one lacks, so this one's may not be real."]}, "run_times": {"relaxation_and_ground_state": ["The learned potential PET-OMat, first guess at the structure, which DFT may not use (8 atoms): 9 s on 4 vCPUs (AMD EPYC).", "r²SCAN single point, 18 runs: from 7 s (8 atoms, 256 k-points, light settings) to 54 s (16 atoms, 128 k-points, spin-polarised, light settings) on 4 vCPUs (AMD EPYC), summing to 10 min.", "r²SCAN single point (16 atoms, 384 k-points, spin-polarised): 36 s on 16 vCPUs (AMD EPYC).", "r²SCAN relaxation, 2 runs (8 atoms, 360 k-points, 6 steps): 22 to 26 s each on 4 vCPUs (AMD EPYC).", "r²SCAN relaxation, 2 runs (6 steps): 17 s (8 atoms, 768 k-points) and 82 s (16 atoms, 225 k-points, spin-polarised) on 16 vCPUs (AMD EPYC).", "r²SCAN single point with band energies (16 atoms, 384 k-points, bands at 168 k-points, spin-polarised): 71 s on 16 vCPUs (AMD EPYC).", "r²SCAN single point with density of states (16 atoms, 105 k-points, 840-point k-mesh for the density of states, spin-polarised): 43 s on 16 vCPUs (AMD EPYC).", "r²SCAN+SOC single point with density of states (16 atoms, 105 k-points, 840-point k-mesh for the density of states): 90 s on 16 vCPUs (AMD EPYC).", "Together these used 2.2 vCPU-hours."]}}